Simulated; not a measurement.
{"formula": "Ba4ZnSi3", "space_group": "Pmm2", "property": "orbital make-up of the electronic states", "method": {"name": "r²SCAN, with Löwdin's projections of the states", "program": "our DFT code", "known_error": "In our tests on 61 crystals, our DFT code and VASP agreed within 0.05 eV on a centre and 1 point on a share nine times in ten, but another choice of orbitals often changes a share by 10 to 60% of itself, and typically moves a centre by 0.1 eV, or by 0.3 for an early metal's d and 0.7 for a metal's p."}, "notes": ["Our DFT code projects the states on free atoms' orbitals, made orthogonal by Löwdin's method, and our own script averages over energy, so counts and shares are approximate.", "A shell's centre is the mean energy of the middle 80% of its filled states, over all its element's atoms, and its marks are the means around their 10% and 90% points. Its count includes its share of the bonds, so a formally empty shell has one too.", "In our tests against measurement (in arXiv:1505.05245 and arXiv:2007.11150), r²SCAN put the d states of Zn and Cd 1.6 to 3.2 eV too high.", "Energies are from the Fermi level, and states are counted down to −17 eV. A shell may have gaps between its marks, so its centre is a mean and needn't be a level. Weight in a distant band can pull a mark far out, and the centre too.", "Densities of states are of both spins, and are converged to about 5%, except beside narrow peaks and in dips. Those at the Fermi level are averaged over about 0.1 eV, so beside a steep edge they take in its tail.", "The rest of the states lies in shells that aren't named, such as most elements' outer s, or in no orbital, as between the atoms. Most metals' empty p shells aren't projected on, so their neighbours' counts and shares take in part of that weight.", "The empty d shell of Ba is projected on for the shares, and not for the counts.", "The d shell of Ba is wide enough to take in part of the neighbours' states, so its weight at the Fermi level can be too high.", "These states are calculated without spin–orbit coupling, which would split Ba 5p."], "values": {"filled_shells": {"Ba 5p": {"electrons_per_atom": 6.0, "centre_eV": -14.08, "lower_mark_eV": -14.4, "upper_mark_eV": -13.7}, "Zn 3d": {"electrons_per_atom": 10.0, "centre_eV": -7.18, "lower_mark_eV": -7.5, "upper_mark_eV": -6.9}, "Si 3p": {"electrons_per_atom": 3.8, "centre_eV": -1.9, "lower_mark_eV": -5.7, "upper_mark_eV": -0.6}}, "states_at_the_fermi_level_per_eV_per_atom": 0.28, "mean_states_per_eV_per_atom_in_ranges_from_the_fermi_level": {"−1.5 to 0 eV": 0.66, "−0.3 to 0 eV": 0.43, "0 to 0.3 eV": 0.6, "0 to 1.5 eV": 0.76}, "shares_at_the_fermi_level_percent": {"Ba 5d": 60, "Si 3p": 18, "the rest": 22}, "states_at_the_fermi_level_per_eV_per_atom_of_its_element": {"Ba 5d": 0.33, "Zn 3d": 0.004, "Si 3p": 0.13}}, "structure": {"cell": {"a": 4.288, "b": 4.946, "c": 12.438}, "sites": [["Ba", "1a", 0, 0, 0], ["Ba", "1b", 0, 0.5, 0.4805], ["Ba", "1c", 0.5, 0, 0.2699], ["Ba", "1d", 0.5, 0.5, 0.7687], ["Zn", "1a", 0, 0, 0.6731], ["Si", "1b", 0, 0.5, 0.1888], ["Si", "1c", 0.5, 0, 0.5668], ["Si", "1d", 0.5, 0.5, 0.0788]], "relaxed_in": "r²SCAN", "starting_structure": "a calculated one from the Alexandria database"}, "ground_state": {"method": "r²SCAN", "program": "our DFT code", "energy_above_hull_meV_per_atom": 50, "magnetic_order": "none"}, "notes_on_the_results": {"notes": ["Within 1.5 eV of the Fermi level the density of states, per eV and atom and averaged over about 0.1 eV, is highest (1.14) at +1.05 eV. It stays above half of that from +0.58 to +1.43 eV. Within 1.5 eV of the Fermi level it is lowest (0.27) at −0.05 eV."]}, "run_times": {"this_property": ["Our DFT code, r²SCAN single point with density of states, 2 runs (8 atoms, 168 k-points, 1,170-point k-mesh for the density of states): 25 to 48 s each on 16 vCPUs (AMD EPYC).", "Of these, the runs added for the analysis of the shells (methods run: r²SCAN) used 13 vCPU-minutes.", "Of these, the runs added for the analysis of the Fermi level (methods run: r²SCAN) used 6.7 vCPU-minutes.", "A calculation may also rest on runs that weren't added for it."]}}